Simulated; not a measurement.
{"formula": "Na17Al5O16", "space_group": "Cm", "property": "electric field gradients and quadrupole couplings", "method": {"name": "r²SCAN", "program": "dft", "known_error": "In our tests on 74 crystals, 83 quadrupole couplings of various elements lay typically 10% from the measured ones, and within 25% four times in five, though small ones can be far off."}, "notes": ["The gradients are for atoms at rest. Vzz is the tensor's principal value of largest size. A coupling is the size of eQVzz/h, for the isotope's tabulated quadrupole moment Q (Stone, IAEA, INDC(NDS)-0833, 2021). A site's number counts its element's sites in the structure's order.", "The remaining notes are on the crystal's structure and ground state.", "The gap in r²SCAN is typically 20 to 30% too narrow, by our tests."], "caution": "Some of these results are doubtful; see the notes after them.", "structure": {"cell": {"a": 5.938, "b": 32.829, "c": 5.947, "beta": 119.69}, "sites": [["Na", "2a", 0, 0, 0], ["Na", "4b", 0.0003, 0.0886, 0.2969], ["Na", "4b", 0.0041, 0.1762, 0.0231], ["Na", "4b", 0.035, 0.454, 0.4115], ["Na", "4b", 0.0352, 0.3622, 0.4347], ["Na", "4b", 0.0595, 0.2704, 0.4362], ["Na", "4b", 0.4478, 0.2245, 0.8621], ["Na", "4b", 0.4634, 0.0458, 0.8764], ["Na", "4b", 0.4625, 0.1369, 0.903], ["Al", "2a", 0.9991, 0, 0.4843], ["Al", "4b", 0.4985, 0.4098, 0.8148], ["Al", "4b", 0.4982, 0.3197, 0.4958], ["O", "2a", 0.2853, 0, 0.47], ["O", "2a", 0.7143, 0, 0.1852], ["O", "4b", 0.0059, 0.2165, 0.7182], ["O", "4b", 0.2108, 0.3143, 0.1977], ["O", "4b", 0.2139, 0.4069, 0.8313], ["O", "4b", 0.2803, 0.1855, 0.4718], ["O", "4b", 0.2831, 0.093, 0.1139], ["O", "4b", 0.4987, 0.4566, 0.6628], ["O", "4b", 0.4994, 0.3702, 0.6134]], "relaxed_in": "r²SCAN", "starting_structure": "a calculated one from the Materials Project"}, "values": {"sites": {"Na1": {"Vzz_1e21_V_per_m2": -1.98, "asymmetry": 0.11, "isotope": "23Na", "quadrupole_coupling_size_MHz": 4.98, "highest_NQR_line_MHz": 2.5}, "Na2": {"Vzz_1e21_V_per_m2": -2.14, "asymmetry": 0.21, "isotope": "23Na", "quadrupole_coupling_size_MHz": 5.37, "highest_NQR_line_MHz": 2.7}, "Na3": {"Vzz_1e21_V_per_m2": -2.33, "asymmetry": 0.27, "isotope": "23Na", "quadrupole_coupling_size_MHz": 5.85, "highest_NQR_line_MHz": 2.96}, "Na4": {"Vzz_1e21_V_per_m2": 1.33, "asymmetry": 0.29, "isotope": "23Na", "quadrupole_coupling_size_MHz": 3.34, "highest_NQR_line_MHz": 1.69}, "Na5": {"Vzz_1e21_V_per_m2": 1.08, "asymmetry": 0.88, "isotope": "23Na", "quadrupole_coupling_size_MHz": 2.71, "highest_NQR_line_MHz": 1.52}, "Na6": {"Vzz_1e21_V_per_m2": 1.63, "asymmetry": 0.68, "isotope": "23Na", "quadrupole_coupling_size_MHz": 4.1, "highest_NQR_line_MHz": 2.2}, "Na7": {"Vzz_1e21_V_per_m2": 2.04, "asymmetry": 0.78, "isotope": "23Na", "quadrupole_coupling_size_MHz": 5.14, "highest_NQR_line_MHz": 2.82}, "Na8": {"Vzz_1e21_V_per_m2": 1.31, "asymmetry": 0.3, "isotope": "23Na", "quadrupole_coupling_size_MHz": 3.3, "highest_NQR_line_MHz": 1.67}, "Na9": {"Vzz_1e21_V_per_m2": 1.2, "asymmetry": 0.44, "isotope": "23Na", "quadrupole_coupling_size_MHz": 3.01, "highest_NQR_line_MHz": 1.55}, "Al1": {"Vzz_1e21_V_per_m2": -1.99, "asymmetry": 0.54, "Vzz_axis": "at 32° to its shortest bond (to O)", "isotope": "27Al", "quadrupole_coupling_size_MHz": 7.06, "highest_NQR_line_MHz": 2.01}, "Al2": {"Vzz_1e21_V_per_m2": -1.86, "asymmetry": 0.63, "Vzz_axis": "at 32° to its shortest bond (to O)", "isotope": "27Al", "quadrupole_coupling_size_MHz": 6.6, "highest_NQR_line_MHz": 1.86}, "Al3": {"Vzz_1e21_V_per_m2": 1.72, "asymmetry": 0.37, "Vzz_axis": "towards a neighbouring O", "isotope": "27Al", "quadrupole_coupling_size_MHz": 6.11, "highest_NQR_line_MHz": 1.79}, "O1": {"Vzz_1e21_V_per_m2": 0.87, "asymmetry": 0.31, "isotope": "17O", "quadrupole_coupling_size_MHz": 0.54, "highest_NQR_line_MHz": 0.159}, "O2": {"Vzz_1e21_V_per_m2": 0.85, "asymmetry": 0.31, "isotope": "17O", "quadrupole_coupling_size_MHz": 0.523, "highest_NQR_line_MHz": 0.154}, "O3": {"Vzz_1e21_V_per_m2": 1.16, "asymmetry": 0.39, "isotope": "17O", "quadrupole_coupling_size_MHz": 0.716, "highest_NQR_line_MHz": 0.209}, "O4": {"Vzz_1e21_V_per_m2": 0.46, "asymmetry": 0.94, "isotope": "17O", "quadrupole_coupling_size_MHz": 0.286, "highest_NQR_line_MHz": 0.076}, "O5": {"Vzz_1e21_V_per_m2": 0.77, "asymmetry": 0.58, "isotope": "17O", "quadrupole_coupling_size_MHz": 0.478, "highest_NQR_line_MHz": 0.136}, "O6": {"Vzz_1e21_V_per_m2": -1.26, "asymmetry": 0.25, "isotope": "17O", "quadrupole_coupling_size_MHz": 0.78, "highest_NQR_line_MHz": 0.231}, "O7": {"Vzz_1e21_V_per_m2": 0.79, "asymmetry": 0.59, "isotope": "17O", "quadrupole_coupling_size_MHz": 0.491, "highest_NQR_line_MHz": 0.139}, "O8": {"Vzz_1e21_V_per_m2": 3.18, "asymmetry": 0.45, "isotope": "17O", "quadrupole_coupling_size_MHz": 1.97, "highest_NQR_line_MHz": 0.57}, "O9": {"Vzz_1e21_V_per_m2": 3.16, "asymmetry": 0.28, "isotope": "17O", "quadrupole_coupling_size_MHz": 1.96, "highest_NQR_line_MHz": 0.579}}}, "ground_state": {"method": "r²SCAN", "program": "dft", "energy_above_hull_meV_per_atom": 0, "magnetic_order": "none"}, "notes_on_the_results": {"notes": ["By Löwdin's projections, Al1's p orbital along the axis of Vzz holds 0.47 electrons, and the two across it 0.48 each on average; Al2's p orbital along the axis of Vzz holds 0.47 electrons, and the two across it 0.48 each on average; Al3's p orbital along the axis of Vzz holds 0.49 electrons, and the two across it 0.48 each on average. These counts move charge from anions to cations, so they compare only between sites with like neighbours, and to about 0.03 electron. In our tests an imbalance of under 0.2 electron followed the gradient poorly.", "Where the asymmetry is near 1, Vzz's sign and axis say little."]}, "run_times": {"this_property": ["r²SCAN single point with electric field gradients (38 atoms, 120 k-points): 35 s on 16 vCPUs (AMD EPYC).", "r²SCAN single point (38 atoms, 120 k-points): 45 s on 16 vCPUs (AMD EPYC).", "Together these used 21 vCPU-minutes."]}}